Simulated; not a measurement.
{"formula": "Hf3Fe8Ir", "space_group": "R3m", "property": "magnetocrystalline anisotropy and orbital moments", "method": {"name": "r²SCAN with spin–orbit coupling, in the projected form, by second variation, summed by tetrahedra, without the spins' canting", "program": "dft", "known_error": "On 20 ferromagnetic metals in our tests, given their measured structures and orders, it had the measured easy direction for 16 and the anisotropy constant within a factor of two for 10, but another order can reverse its sign. r²SCAN has no unique form for spins that can tilt. On 60 random magnets with small cells, in the DFT code but with smearing, older PAW data and coarser k-meshes, the spin–orbit part in its multicollinear form, which we trust less, differed from the projected form's by a median of 21%, and had the other sign for 6."}, "notes": ["The anisotropy field is 2K/M, the magnetic hardness is √(K/μ₀M²), and the bound on the energy product is for a coercivity as large as that field.", "With so heavy an element, second variation can be a third off a self-consistent result.", "The anisotropy is for 0 K, and includes the dipolar energy. We haven't tested the orbital moments against measurements.", "An element's sites are numbered as they come in the structure.", "The remaining notes are on the crystal's structure and ground state.", "r²SCAN puts the magnetic metals Cr, Fe and Co too low in energy beside many of their compounds, so one that has been made can seem unstable, most of all where that element is among its competing phases.", "The magnetic orders were compared without spin–orbit coupling, which is strong on Ir, and can change which is lowest.", "r²SCAN can give a metal moments that are too large, or that the real one lacks, and can choose the wrong order."], "values": {"anisotropy_constant_MJ_per_m3": 4.37, "anisotropy_energy_meV_per_magnetic_atom": 0.57, "easy_axis": "c", "direction_is_clear_of_the_k_point_error": true, "anisotropy_field_T": 8.8, "magnetic_hardness_parameter": 1.87, "bound_on_the_energy_product_kJ_per_m3": 314, "spin_magnetisation_T": 1.26, "orbital_moments_μB": {"spins along c": {"Hf1": -0.059, "Hf2": -0.044, "Hf3": -0.038, "Fe1": 0.117, "Fe2": 0.068, "Fe3": 0.053, "Fe4": 0.066, "Ir": 0.186}, "spins along a": {"Hf1": -0.04, "Hf2": -0.044, "Hf3": -0.042, "Fe1": 0.064, "Fe2": 0.044, "Fe3": 0.066, "Fe4": 0.069, "Ir": 0.165}}}, "structure": {"cell": {"a": 4.913, "c": 24.088}, "sites": [["Hf", "3a", 0, 0, 0], ["Hf", "3a", 0, 0, 0.1282], ["Hf", "3a", 0, 0, 0.5093], ["Fe", "3a", 0, 0, 0.3164], ["Fe", "3a", 0, 0, 0.8164], ["Fe", "9b", 0.1666, 0.8334, 0.3994], ["Fe", "9b", 0.1673, 0.8327, 0.9003], ["Ir", "3a", 0, 0, 0.6304]], "relaxed_in": "r²SCAN", "starting_structure": "a calculated one, made by putting other elements into a structure from the Materials Project or the Crystallography Open Database and relaxing it with the learned potential PET-OMat"}, "ground_state": {"method": "r²SCAN", "program": "dft", "energy_above_hull_meV_per_atom": 50, "magnetic_order": "ferrimagnetic"}, "notes_on_the_results": {"notes": ["Spin–orbit coupling is added to the collinear state by second variation. In r²SCAN the spin moments within atomic spheres are Hf1 −0.38, Hf2 −0.55, Hf3 −0.45, Fe1 2.75, Fe2 2.51, Fe3 2.55, Fe4 2.61, Ir 0.82 μB. The magnetic atoms are taken to be those of Fe1, Fe2, Fe3 and Fe4.", "The easy axis is c. Spins at right angles to it, along a, cost 0.57 meV per magnetic atom more, so K = 4.37 MJ/m³, to within about 0.22 from the k-points and how they are summed.", "In meV per magnetic atom, the energy along a less that along c is made of +0.51 from spin–orbit coupling in second variation with smearing, +0.06 from removing the smearing and +0.00 from the dipolar fields between the atoms (without a sample's shape). Half the change in each element's spin–orbit energy is Hf +0.18, Fe +0.09, Ir +0.24. That splits what two elements cause together equally between them, and would add up to the first part if second order were exact.", "Orbital moments are means over a site's atoms, projected on orthogonalised (Löwdin) atomic orbitals, in second variation, and positive where parallel to the atom's spin.", "The dipolar part is summed over the spin density of the run without spin–orbit coupling. It leaves out each atom's field on itself, taking an atom to be all the points that lie nearest to it.", "In its projected form, r²SCAN sees the spin density only along the direction that is being tested, so a tilt of the spins away from that direction has no exchange field. Symmetry lets the spins cant when they lie along some of these directions. The projected form leaves out the energy of that canting, which can exceed the whole anisotropy, and reverse its sign.", "The finest k-mesh has 2,048 points. The directions' energies are summed on it by tetrahedra, which have no smearing but converge more slowly with the k-mesh. The density, the spin and orbital moments and the elements' shares have a Gaussian smearing of 0.1 eV. The PAW data and the cutoff, of 627 eV, are the defaults of the DFT code."]}, "run_times": {"this_property": ["r²SCAN single point (12 atoms, 256 k-points, spin-polarised): 49 s on 8 vCPUs (Intel Xeon).", "NumPy and SciPy, dipolar sum over the spin density: 5 s on 8 vCPUs (Intel Xeon).", "r²SCAN single point with force-theorem magnetic anisotropy, continued from the converged state (12 atoms, 256 k-points, 2,048-point k-mesh for the non-self-consistent bands, spin-polarised): 7.7 min on 8 vCPUs (Intel Xeon).", "Together these used 69 vCPU-minutes."]}}